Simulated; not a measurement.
{"formula": "Ca2PtGa6", "space_group": "P-3m1", "property": "optical response and colour of a metal", "method": {"name": "r²SCAN", "program": "dft", "known_error": "In our tests on 21 metals, its reflectance near 633 nm missed the measured one by 4 percentage points in the median, but by 19 to 28 in copper, TiN and AuAl₂, and in an earlier test by 38 in VN."}, "notes": ["The spectrum is that of independent particles, without local fields or spin–orbit coupling. The free electrons' damping isn't calculated, but taken as 0.1 eV. The transitions between bands are smeared by 0.1 eV, and their lifetimes, which would smooth peaks and dips, are left out.", "A reflectance is a flat surface's at normal incidence, and the colour is that of its mirror reflection in daylight. They and ε are means over polarisations. The film is free-standing and has that mean ε, and the sunlight is AM1.5G. The sphere is far smaller than the wavelength, and a value for a range is a mean over photon energy.", "The lowest plasmon is taken as the first energy at which ε₁ rises through zero with an ε₂ under 2, or under 5 if that zero is sharp. The strongest peak of energy loss can lie far higher. Over 8 eV ε₁ often grazes zero, so the plasmon can be many eV wide, and another zero could have counted. Its energy hasn't been tested against measurement."], "values": {"unscreened_plasma_energy_of_free_electrons_eV": 4.94, "least_unscreened_plasma_energy_over_polarisations_eV": 4.82, "polarisation_of_plasmon_and_onset": "none, as they are those of the mean ε", "lowest_plasmon_eV": 14.03, "interband_onset_eV": null, "reflectance_percent": {"450 nm": 59, "550 nm": 63, "633 nm": 69, "650 nm": 70}, "permittivity_at_633_nm": {"ε1": -14, "ε2": 20}, "interband_ε2": {"0.5 eV": 77, "0.75 eV": 57, "1 eV": 54, "1.25 eV": 43, "1.5 eV": 37, "2 eV": 19, "3 eV": 13, "5 eV": 6.4}, "plasmonic_quality_−ε1/ε2_at_633_nm": 0.7, "colour_CIELAB": {"L*": 84, "a*": 2, "b*": 4, "C*": 5}, "sunlight_absorbed_by_an_opaque_piece_percent": 32, "daylight_through_a_10_nm_film_percent": 24, "width_of_hyperbolic_range_eV": 0.0, "absorption_of_a_small_sphere_in_water_um2_per_um3": {"400 to 700 nm": 15, "700 to 1350 nm": 3.5}, "mean_interband_ε2_from_800_to_2500_nm": 52}, "structure": {"cell": {"a": 5.722, "c": 5.989}, "sites": [["Ca", "2d", "1/3", "2/3", 0.128], ["Pt", "1a", 0, 0, 0], ["Ga", "6i", 0.1722, 0.8278, 0.6684]], "relaxed_in": "r²SCAN", "starting_structure": "a calculated one from the Alexandria database"}, "ground_state": {"method": "r²SCAN", "program": "dft", "energy_above_hull_meV_per_atom": 63, "magnetic_order": "none"}, "notes_on_the_results": {"notes": ["The free electrons' plasma energy is 4.94 eV (5.0 across c and 4.8 along c). With the transitions between bands, the lowest plasmon lies at 14.03 eV, where the mean ε₁ rises through zero and ε₂, with the free electrons' part, is 0.40.", "The mean ε₂ of the transitions between bands is already over 1 at 0.3 eV, the lowest energy that is looked at, so no onset is given. A clear window, in which it stays under 1 just above the plasmon, is looked for only where the plasmon lies under 5 eV.", "At 633 nm, by axis, ε is −18 + 21i across c and −6.6 + 18i along c. Depending on the polarisation, it reflects 73% across c and 60% along c, a contrast of 13 points.", "The absorption of a small sphere of it in water has no strong, clear peak between 0.5 and 5 eV, but rises to 83 μm² per μm³ by 5 eV. The sphere's plasmon needs ε₁ near −3.5 and a small ε₂.", "From 2.34 eV to 2.73 eV, ε₁ is negative for one polarisation and positive for another. But to count as hyperbolic it has to be larger in size than ε₂ in both, and no such range is 0.05 eV wide. Within that stretch it comes nearest at 2.56 eV, where ε is −9.1 + 13i across c and 3.1 + 16i along c."]}, "run_times": {"this_property": ["r²SCAN single point with independent-particle optics (9 atoms, 486 k-points, 125 bands, k·p interpolation between the k-points): 76 s on 4 vCPUs (AMD EPYC)."]}}